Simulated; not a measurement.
{"property": "core-level binding energies and their shifts (XPS)", "surface": "bare rutile TiO₂(110)", "species": "What this step leaves on the surface.", "step": "Dissociative adsorption, on bare rutile TiO₂(110): Si₂Cl₆ dissociates at its bond to SiCl₃", "equation": "Si₂Cl₆ → SiCl₃* + SiCl₃*", "notation": "A star marks what is bound to the surface. SiCl₃ is trichlorosilyl.", "molecules": ["Si₂Cl₆, hexachlorodisilane (HCDS)"], "structure_from": "r²SCAN+rVV10 in our DFT code relaxed it, after a search with a learned potential. Nothing here shows that the step occurs, and the product may have lower forms.", "series": ["Core levels after a step on several surfaces: Si₂Cl₆ dissociates at its bond to SiCl₃, changing the surface"], "slab": "The slab was cut from the bulk crystal, with 3 trilayers, of which the lowest is held. Its back has split water, which stands in for the crystal below. Here its cell has 78 O, 36 Ti, 12 H, 2 Si and 6 Cl in all, on 1.15 nm², which makes 0.87 of the added species per nm². Binding on this face swings with the number of layers. On the bare slab, split water is bound about 0.1 eV (8%) more strongly than the mean for six and seven layers, and NH₃ within 2% of it. The slab's highest filled level lies in its lower half, about 0.3 eV inside the upper half's gap.", "definition": "A binding energy is the energy that takes one electron out of that atom's core shell, with the other electrons relaxed and the nuclei held, as in the main line of an X-ray photoelectron spectrum (XPS). It counts from the clean face's vacuum level, with the substrate's own lines held where they are on the clean face, as spectra are aligned in practice. A measured spectrum counts from the sample's Fermi level, and so lies several eV lower, so it's the distances between the lines here, the substrate's included, that compare with one. A shift is this line less the other, so that a positive one is a higher binding energy. Its initial-state part is the change in the depth of the shell's Kohn–Sham level without a hole, and its final-state part is the rest, which is negative where the hole is better screened. Satellites, multiplets and vibrations are left out.", "method": "Plane-wave PAW DFT in VASP 6.6.1, in r²SCAN, HSE06 and PBEsol, all on that one structure, with a cutoff of 450 eV, real-space projectors, Gaussian smearing of 0.05 eV, a shifted 2×2 mesh, and the Coulomb kernel cut off across the vacuum. The PAW files are O, Ti_sv, H, Si_GW and Cl_GW. Each energy is the difference of two self-consistent total energies, with and without the hole (ΔSCF). The hole is spherical and has no spin, and the rest of the core is frozen. The runs have no spin. The electron leaves the slab. Our own classical correction turns the thin slab, with a hole in every cell, into a thick solid with one hole. It treats the hole as a charge in a layered dielectric (after Komsa and Pasquarello, Phys. Rev. Lett. 110, 095505, 2013), whose permittivity is the slab's own answer to a field in r²SCAN. With a hole the bands' fillings are held, with few or no empty bands, so VASP's warnings of too few bands and of their order are expected. The energy is minimised until a step gains under 3 meV, or for at most 16 steps (twice, if those still gain over 30), in PBEsol from the ground state's orbitals, and then in each other functional from the last one's. That aims at the state which grows out of the ground state, though where the hole pulls an empty level down, electrons can drift into it. HSE06 took one point of that mesh, plus r²SCAN's change from there to the whole mesh. Charges are Bader's, from critic2, and count the hole's own. They're only a rough guide to a shift, since a hole makes its atom's basin swell, and the border between two atoms of one element moves easily. So a species' gain of Bader electrons overstates what the hole draws from the slab, most of all where its atom is bonded to the surface. A bond here is a distance within about 0.4 Å of the sum of two covalent radii. For H that is 0.3 Å, so a line's fragment may be named without an H that bridges to the surface.", "scale": "The calculation gives only differences, so each functional is made to match one measured line of each element, which no shift depends on: Si 2p3/2 at 107.1 eV in SiH4 gas (our estimate from the 107.3 eV that Ozaki et al., 2016 give for Si 2p, which we take for the doublet's centre); Cl 2p3/2 at 207.39 eV in HCl gas (as given by Beach, 1985); Ti 2p3/2 at 453.8 eV from the Fermi level in titanium (as given by the X-Ray Data Booklet), with HSE06 made to match r²SCAN on TiCl4 gas instead; O 1s at 539.9 eV in H2O gas (as given by Ozaki et al., 2016). ", "known_errors": "Our lab check was on OH, water and small molecules on oxides, half of them on TiO₂. r²SCAN missed 14 measured shifts between two lines of one element in one sample by 0.30 eV on average, or 11% of their mean size (HSE06 by 0.31 eV and PBEsol by 0.29 eV), and by 1.1 at most, and had the right sign in 14 of the 14 of 0.2 eV or more. It missed 4 distances between lines of unlike elements by 0.34 eV on average, or 0.16% (HSE06 by 0.26 eV and PBEsol by 0.53 eV), and by 0.5 at most. That met our own marks. It had no case like this one, with such a species on this sort of substrate, so these values' errors may be larger. A transition metal's own line in a compound is less sure: r²SCAN missed 6 measured shifts of Ti, Cr, Fe and Co between gases by 0.45 eV on average, or 18% (HSE06 by 0.30 eV). The scale of Ti is set in a metallic crystal, and carries over to other materials less well. On such scales r²SCAN's binding energies of gases were off from measurements by -0.1 to +0.1 eV for Sn, -1.2 to -0.3 eV for Ti, -1.1 to -0.3 eV for Cr, +0.3 to +0.4 eV for Fe and +0.2 to +0.9 eV for Co (at most 0.3%), and no other element was tested. A distance between such a line and another element's has that error too, and shifts between like compounds should be surer. On the molecules by which we chose the PAW files, r²SCAN's shifts differed on average from those of all-electron PySCF, whose whole core relaxes, by 0.18 eV for Si (7%; 6 molecules; 0.11 eV in the final-state part alone), 0.09 eV for Cl (3%; 7 molecules; 0.03 eV in the final-state part alone), 0.09 eV for Ti (3%; 3 molecules; 0.10 eV in the final-state part alone) and 0.03 eV for O (2%; 8 molecules; 0.05 eV in the final-state part alone). In tests on a few insulators and semiconductors, a line moved by 0.03 eV on average and 0.16 at most with the holes twice as far apart, at the same coverage (21 holes, in PBEsol); by 0.03 eV on average and 0.10 at most with a thicker slab (9 holes, in PBEsol); by 0.01 eV on average and 0.08 at most with a finer k-mesh (15 holes, in PBEsol); by 0.03 eV on average and 0.13 at most with a cutoff of 600 eV and exact projectors (9 holes, in r²SCAN). Between our thin slabs of one compound, the distance of the substrate's own lines from each other varies by up to about 0.4 eV (0.7 in SrTiO₃). No shift of a surface species from a free molecule was checked against measurements, and such a one also has the error of the face's vacuum level. The lines are for this coverage, and include the field of the species in the other cells. In three PBEsol tests outside metals, a quarter of the coverage moved a line by 0.14 to 0.37 eV, or 14 to 27% of the species' change to the vacuum level. A line also depends on its structure: bonds 0.02 Å shorter moved one molecule's Hf 4f by 0.22 eV.", "substrate": {"about": "Its own lines are of a hole on one atom near the clean slab's middle, which is only 4 Å under its outermost atoms, moved by their initial-state shifts to the mean of that element's atoms there.", "binding_energy_eV": {"Ti 2p3/2": {"r²SCAN": 463.75, "HSE06": 464.07, "PBEsol": 463.3}, "O 1s": {"r²SCAN": 536.06, "HSE06": 536.14, "PBEsol": 536.12}}, "standard_deviation_of_those_atoms'_levels_in_r²SCAN_eV": {"Ti": 0.2, "O": 0.26}, "electronic_permittivity_in_the_slab's_middle_in_r²SCAN": 6.3, "change_of_the_vacuum_level_from_the_clean_face's_in_r²SCAN_eV": 0.21}, "lines": [{"line": "Si 2p3/2", "atom": "Si1", "which_is": "Si in Cl3Si, bonded to 3 Cl, and to Ti of the surface", "atoms_like_it_with_itself": 1, "bond_lengths_ang": {"Cl": [2.05, 2.06, 2.18], "surface Ti": [2.69]}, "height_over_the_clean_face's_outermost_heavy_atom_ang": 1.4, "binding_energy_eV": {"r²SCAN": 106.99, "HSE06": 107.18, "PBEsol": 106.89}, "shifts": [{"from": "free Si2Cl6's Si bonded to 3 Cl and Si", "eV": {"r²SCAN": -2.19, "HSE06": -2.12, "PBEsol": -2.16}, "initial-state_part_in_r²SCAN_eV": -0.7, "final-state_part_in_r²SCAN_eV": -1.49}], "in_r²SCAN": {"bader_charge_without_and_with_the_hole_e": [1.75, 1.39], "species'_gain_of_bader_electrons_with_the_hole": 0.38, "correction_for_the_hole's_images_already_included_eV": 2.98}}, {"line": "Cl 2p3/2", "atom": "Cl2", "which_is": "Cl in Cl3Si, bonded to Si, and to Ti of the surface", "atoms_like_it_with_itself": 1, "bond_lengths_ang": {"Si": [2.18], "surface Ti": [2.66]}, "height_over_the_clean_face's_outermost_heavy_atom_ang": 1.3, "binding_energy_eV": {"r²SCAN": 204.71, "HSE06": 204.75, "PBEsol": 204.64}, "shifts": [{"from": "free Si2Cl6's Cl bonded to Si", "eV": {"r²SCAN": -1.74, "HSE06": -1.71, "PBEsol": -1.78}, "initial-state_part_in_r²SCAN_eV": -0.07, "final-state_part_in_r²SCAN_eV": -1.67}], "in_r²SCAN": {"bader_charge_without_and_with_the_hole_e": [-0.71, -0.02], "species'_gain_of_bader_electrons_with_the_hole": 0.25, "correction_for_the_hole's_images_already_included_eV": 2.94}}, {"line": "Cl 2p3/2", "atom": "Cl3", "which_is": "Cl in Cl3Si, bonded to Si, and to Ti of the surface", "atoms_like_it_with_itself": 1, "bond_lengths_ang": {"Si": [2.11], "surface Ti": [2.67]}, "height_over_the_clean_face's_outermost_heavy_atom_ang": 1.3, "binding_energy_eV": {"r²SCAN": 205.62, "HSE06": 205.69, "PBEsol": 205.53}, "shifts": [{"from": "free Si2Cl6's Cl bonded to Si", "eV": {"r²SCAN": -0.83, "HSE06": -0.77, "PBEsol": -0.9}, "initial-state_part_in_r²SCAN_eV": 0.5, "final-state_part_in_r²SCAN_eV": -1.33}], "in_r²SCAN": {"bader_charge_without_and_with_the_hole_e": [-0.72, 0.0], "species'_gain_of_bader_electrons_with_the_hole": 0.16, "correction_for_the_hole's_images_already_included_eV": 2.99}}, {"line": "Si 2p3/2", "atom": "Si4", "which_is": "Si in Cl3Si, bonded to 3 Cl, and to O of the surface", "atoms_like_it_with_itself": 1, "bond_lengths_ang": {"Cl": [2.01, 2.01, 2.11], "surface O": [1.62]}, "height_over_the_clean_face's_outermost_heavy_atom_ang": 1.6, "binding_energy_eV": {"r²SCAN": 108.81, "HSE06": 108.95, "PBEsol": 108.54}, "shifts": [{"from": "free Si2Cl6's Si bonded to 3 Cl and Si", "eV": {"r²SCAN": -0.37, "HSE06": -0.34, "PBEsol": -0.51}, "initial-state_part_in_r²SCAN_eV": 0.51, "final-state_part_in_r²SCAN_eV": -0.88}], "in_r²SCAN": {"bader_charge_without_and_with_the_hole_e": [2.98, 2.61], "species'_gain_of_bader_electrons_with_the_hole": 0.32, "correction_for_the_hole's_images_already_included_eV": 3.06}}, {"line": "Cl 2p3/2", "atom": "Cl5", "which_is": "Cl in Cl3Si, bonded to Si", "atoms_like_it_with_itself": 2, "bond_lengths_ang": {"Si": [2.05]}, "height_over_the_clean_face's_outermost_heavy_atom_ang": 2.6, "binding_energy_eV": {"r²SCAN": 204.4, "HSE06": 204.43, "PBEsol": 204.37}, "shifts": [{"from": "free Si2Cl6's Cl bonded to Si", "eV": {"r²SCAN": -2.06, "HSE06": -2.03, "PBEsol": -2.06}, "initial-state_part_in_r²SCAN_eV": -0.68, "final-state_part_in_r²SCAN_eV": -1.38}], "in_r²SCAN": {"bader_charge_without_and_with_the_hole_e": [-0.71, 0.02], "species'_gain_of_bader_electrons_with_the_hole": 0.26, "range_of_the_like_atoms'_initial-state_shifts_from_this_one_eV": [0.0, 0.18], "correction_for_the_hole's_images_already_included_eV": 3.12}}, {"line": "Cl 2p3/2", "atom": "Cl6", "which_is": "Cl in Cl3Si, bonded to Si", "atoms_like_it_with_itself": 2, "bond_lengths_ang": {"Si": [2.01]}, "height_over_the_clean_face's_outermost_heavy_atom_ang": 2.7, "binding_energy_eV": {"r²SCAN": 205.41, "HSE06": 205.46, "PBEsol": 205.36}, "shifts": [{"from": "free Si2Cl6's Cl bonded to Si", "eV": {"r²SCAN": -1.04, "HSE06": -1.0, "PBEsol": -1.06}, "initial-state_part_in_r²SCAN_eV": -0.06, "final-state_part_in_r²SCAN_eV": -0.98}], "in_r²SCAN": {"bader_charge_without_and_with_the_hole_e": [-0.71, 0.04], "species'_gain_of_bader_electrons_with_the_hole": 0.18, "correction_for_the_hole's_images_already_included_eV": 3.17}}, {"line": "Ti 2p3/2", "atom": "Ti7", "which_is": "surface Ti bonded to 5 O, and to Cl of the species", "atoms_like_it_with_itself": 2, "bond_lengths_ang": {"O": [1.87, 1.92, 1.93, 1.96, 1.98], "species Cl": [2.66]}, "height_over_the_clean_face's_outermost_heavy_atom_ang": -1.3, "doubt": "Its energy was slow to settle, probably as electrons drifted into a level that the hole pulls down. So every functional's value may include some or all of that transfer, and a measured line may be split, or lie higher. ", "binding_energy_eV": {"r²SCAN": 463.6, "HSE06": 463.92, "PBEsol": 463.2}, "shifts": [{"from": "the substrate's own line", "eV": {"r²SCAN": -0.15, "HSE06": -0.15, "PBEsol": -0.09}, "initial-state_part_in_r²SCAN_eV": 0.1, "final-state_part_in_r²SCAN_eV": -0.25}], "in_r²SCAN": {"bader_charge_without_and_with_the_hole_e": [2.3, 2.05], "correction_for_the_hole's_images_already_included_eV": 2.72}}, {"line": "O 1s", "atom": "O8", "which_is": "surface O bonded to 2 Ti, and to Si of the species", "atoms_like_it_with_itself": 1, "bond_lengths_ang": {"Ti": [2.13, 2.14], "species Si": [1.62]}, "height_over_the_clean_face's_outermost_heavy_atom_ang": 0.2, "binding_energy_eV": {"r²SCAN": 536.96, "HSE06": 537.02, "PBEsol": 536.93}, "shifts": [{"from": "the substrate's own line", "eV": {"r²SCAN": 0.9, "HSE06": 0.88, "PBEsol": 0.81}, "initial-state_part_in_r²SCAN_eV": 0.01, "final-state_part_in_r²SCAN_eV": 0.89}], "in_r²SCAN": {"bader_charge_without_and_with_the_hole_e": [-1.48, -0.88], "correction_for_the_hole's_images_already_included_eV": 2.87}}, {"line": "Ti 2p3/2", "atom": "Ti9", "which_is": "surface Ti bonded to 5 O, and to Si of the species", "atoms_like_it_with_itself": 1, "bond_lengths_ang": {"O": [1.92, 1.93, 1.95, 1.96, 2.07], "species Si": [2.69]}, "height_over_the_clean_face's_outermost_heavy_atom_ang": -1.2, "binding_energy_eV": {"r²SCAN": 463.26, "HSE06": 463.34, "PBEsol": 462.89}, "shifts": [{"from": "the substrate's own line", "eV": {"r²SCAN": -0.48, "HSE06": -0.73, "PBEsol": -0.41}, "initial-state_part_in_r²SCAN_eV": -0.28, "final-state_part_in_r²SCAN_eV": -0.2}], "in_r²SCAN": {"bader_charge_without_and_with_the_hole_e": [2.18, 1.9], "correction_for_the_hole's_images_already_included_eV": 2.78}}], "agreement_of_the_functionals": {"shifts_whose_sign_they_agree_on": 8, "shifts_whose_sign_they_disagree_on": 0, "other_shifts_within_0.1_eV_of_zero_in_one_or_more": 1, "their_mean_span": "0.11 eV, or 10% of the shifts' mean size"}, "clean_face's_top_atoms'_binding_energies_in_r²SCAN_eV": ["O bonded to 2 Ti, 0.0 Å deep: 535.33", "Ti bonded to 6 O, 1.1 Å deep: 463.20", "O bonded to 3 Ti, 1.1 Å deep: 536.12", "Ti bonded to 5 O, 1.4 Å deep: 463.79", "O bonded to 3 Ti, 2.6 Å deep: 535.43"], "structure": {"about": "In Å, with z along the outward normal. The atoms with lines are numbered, and the rest of the species and the slab's nearest atoms follow.", "cell_ang": [[10.972, 0.0, 0.0], [3.312, 10.46, 0.0], [0.0, 0.0, 23.0]], "atoms": ["Si1 0.00 0.00 0.00", "Cl2 1.98 0.91 -0.12", "Cl3 3.48 -5.70 -0.17", "Si4 2.21 -4.04 0.15", "Cl5 -1.00 1.39 1.12", "Cl6 0.73 -4.86 1.25", "Ti7 2.07 1.11 -2.77", "O8 1.73 -3.41 -1.25", "Ti9 -0.34 -0.62 -2.59", "Cl 0.18 -1.57 1.32", "Cl 3.35 -2.82 1.26", "O 2.09 1.11 -4.64", "O -2.26 -0.53 -2.56", "O 0.16 1.27 -2.66", "O 2.54 2.98 -2.59", "O -0.76 -2.51 -2.50", "O 1.59 -0.80 -2.60", "O 4.02 1.00 -2.59", "O -0.32 -0.62 -4.66", "Ti 0.31 -4.19 -2.63", "Ti 2.89 -2.28 -2.66", "Ti 3.51 -5.84 -2.84", "O 1.59 -3.25 -3.95", "O 1.58 -5.74 -2.63", "O 4.00 -3.97 -2.65", "Ti -2.69 -2.38 -2.88", "Ti 4.45 2.84 -2.91", "O 3.98 -1.51 -1.47", "O -2.24 2.02 -1.48", "O -0.77 -5.00 -1.46", "O 5.44 -5.96 -2.61", "O 6.36 2.74 -2.60", "O 3.98 -1.51 -3.99", "Ti 0.86 0.23 -5.91", "O 0.17 3.77 -3.99"]}, "run_times": ["the ground state of a slab in VASP, in PBEsol and then r²SCAN, with its answer to a field (134 atoms): 1,563 s on 16 vCPUs (Intel Xeon).", "the ground state of a slab in VASP, in PBEsol and then r²SCAN and then HSE06 (134 atoms): 3,657 s on 16 vCPUs (Intel Xeon).", "a core hole of a slab in VASP, in PBEsol and then r²SCAN, 9 runs (134 atoms): 663 to 937 s each on 16 vCPUs (AMD EPYC, Intel Xeon).", "a core hole of a slab in VASP, in PBEsol and then r²SCAN and then HSE06, 9 runs (134 atoms): 2,602 to 3,726 s each on 16 vCPUs (AMD EPYC, Intel Xeon)."]}